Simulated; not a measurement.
{"formula": "Cu5Al", "space_group": "C2/m", "property": "optical response and colour of a metal", "method": {"name": "r²SCAN", "program": "dft", "known_error": "In our tests on 21 metals, its reflectance near 633 nm missed the measured one by 4 percentage points in the median, but by 19 to 28 in copper, TiN and AuAl₂, and in an earlier test by 38 in VN."}, "notes": ["The spectrum is that of independent particles, without local fields or spin–orbit coupling. The free electrons' damping isn't calculated, but taken as 0.1 eV. The transitions between bands are smeared by 0.1 eV, and their lifetimes, which would smooth peaks and dips, are left out.", "A reflectance is a flat surface's at normal incidence, and the colour is that of its mirror reflection in daylight. They and ε are means over polarisations. The film is free-standing and has that mean ε, and the sunlight is AM1.5G. The sphere is far smaller than the wavelength, and a value for a range is a mean over photon energy. The dip is the lowest clear local minimum from 390 to 750 nm, and its place is only rough.", "r²SCAN puts the filled d bands of Cu too high, so any transitions from them begin too low, in a true metal by some tenths of an eV.", "The lowest plasmon is taken as the first energy at which ε₁ rises through zero with an ε₂ under 2, or under 5 if that zero is sharp. The strongest peak of energy loss can lie far higher. Over 8 eV ε₁ often grazes zero, so the plasmon can be many eV wide, and another zero could have counted. Its energy hasn't been tested against measurement."], "values": {"unscreened_plasma_energy_of_free_electrons_eV": 8.64, "least_unscreened_plasma_energy_over_polarisations_eV": 8.37, "polarisation_of_plasmon_and_onset": "none, as they are those of the mean ε", "lowest_plasmon_eV": 11.98, "interband_onset_eV": null, "reflectance_percent": {"450 nm": 41, "550 nm": 67, "633 nm": 89, "650 nm": 90}, "permittivity_at_633_nm": {"ε1": -13, "ε2": 3.3}, "dip_in_reflectance": {"wavelength_nm": 450, "reflectance_percent": 41}, "interband_ε2": {"0.5 eV": 64, "0.75 eV": 17, "1 eV": 7.0, "1.25 eV": 3.9, "1.5 eV": 2.8, "2 eV": 2.5, "3 eV": 9.6, "5 eV": 6.0}, "plasmonic_quality_−ε1/ε2_at_633_nm": 4.1, "colour_CIELAB": {"L*": 87, "a*": 7, "b*": 25, "C*": 26}, "sunlight_absorbed_by_an_opaque_piece_percent": 19, "daylight_through_a_10_nm_film_percent": 52, "width_of_hyperbolic_range_eV": 0.0, "absorption_of_a_small_sphere_in_water_um2_per_um3": {"400 to 700 nm": 28, "700 to 1350 nm": 0.83}, "mean_interband_ε2_from_800_to_2500_nm": 14}, "structure": {"cell": {"a": 8.13, "b": 3.603, "c": 5.133, "beta": 108.73}, "sites": [["Cu", "2a", 0, 0, 0], ["Cu", "4i", 0.3329, 0, 0.6694], ["Cu", "4i", 0.3338, 0, 0.1646], ["Al", "2c", 0, 0, 0.5]], "relaxed_in": "r²SCAN", "starting_structure": "a calculated one from the Alexandria database"}, "ground_state": {"method": "r²SCAN", "program": "dft", "energy_above_hull_meV_per_atom": 8, "magnetic_order": "none"}, "notes_on_the_results": {"notes": ["The free electrons' plasma energy is 8.64 eV (8.8 nearly perpendicular to the bc plane, 8.8 along b and 8.4 at 4° from c). With the transitions between bands, the lowest plasmon lies at 11.98 eV, where the mean ε₁ rises through zero and ε₂, with the free electrons' part, is 1.7.", "Up to 8 eV, the mean ε₂ of the transitions between bands has a local peak of 10 at 3.2 eV. It is already over 1 at 0.3 eV, the lowest energy that is looked at, so no onset is given. A clear window, in which it stays under 1 just above the plasmon, is looked for only where the plasmon lies under 5 eV.", "At 633 nm, depending on the polarisation, the reflectance runs from 87 to 90%, a contrast of 2 points by the unrounded values.", "Between 0.5 and 5 eV, a small sphere of it in water absorbs with its most prominent peak at 2.52 eV, where its cross-section for each volume is 44 μm² per μm³ and ε is −4.3 + 5.9i for the polarisation that absorbs most. By 5 eV that cross-section has risen further, to 76. The sphere's plasmon needs ε₁ near −3.5 and a small ε₂.", "The remaining notes are on the crystal's structure and ground state.", "The crystal lies 8 meV per atom above another structure of this formula, one from Alexandria in space group P-62m."]}, "run_times": {"this_property": ["r²SCAN single point with independent-particle optics (6 atoms, 972 k-points, 75 bands, k·p interpolation between the k-points): 3.0 min on 4 vCPUs (Intel Xeon)."]}}